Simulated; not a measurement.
{"formula": "CaAl2", "space_group": "Fd-3m", "property": "relaxed structure and ground state", "method": {"name": "HSEsol", "program": "dft", "in_general": "The crystal is relaxed with density functional theory in a plane-wave PAW code, using HSEsol, a hybrid of PBEsol with a quarter of exact exchange at short range, with spin. DFT starts from a learned potential's guess (PET-MAD or PET-OMat) where that lies near the starting structure, and from the starting structure too where the guess goes far. A few collinear magnetic orders are tried wherever a moment survives, and the relaxation keeps the starting symmetry unless such an order lowers it. All this is at 0 K, for perfectly ordered crystals, without zero-point energy, spin–orbit coupling, a Hubbard U or long-range dispersion forces. Here r²SCAN relaxes each crystal first and searches its magnetic orders. HSEsol then relaxes it again on a coarser k-mesh, and its energy is corrected to the usual mesh by the change that r²SCAN shows between the two. In HSE06, where we tested it, that leaves an error of about 2 meV per atom in an insulator, and up to 20 in a metal. Where both functionals give a crystal no moments and a gap of over 0.15 eV, and r²SCAN shows that the coarser mesh displaces its structure, that is corrected in the same way.", "caveats": ["HSEsol keeps HSE06's screening length, which HSE06's authors chose partly by its agreement with 13 solids' measured band gaps."]}, "notes": ["HSEsol began from r²SCAN's result, and ran on a coarser k-mesh. Its energy is corrected to the usual mesh by the change that r²SCAN shows between the two, which in a metal leaves it uncertain by 5 to 20 meV per atom."], "values": {"volume_Å3_per_atom": 21.03, "density_g_per_cm3": 2.48, "formation_energy_eV_per_atom": -0.344, "band_gap_eV": 0.0, "magnetic_order": "none"}, "structure": {"origin_choice": 2, "cell": {"a": 7.962}, "sites": [["Ca", "8a", 0.125, 0.125, 0.125], ["Al", "16d", 0.5, 0.5, 0.5]], "relaxed_in": "HSEsol", "starting_structure": "a measured one from the Crystallography Open Database", "before_relaxation": {"space_group": "Fd-3m", "origin_choice": 2, "cell": {"a": 8.02}, "sites": [["Ca", "8a", 0.125, 0.125, 0.125], ["Al", "16d", 0.5, 0.5, 0.5]]}}, "measured": ["Measured at an unlisted temperature: a = 8.020 Å (Zeitschrift für Kristallographie 100, 540, 1939; COD 1010450). Cells that old were often given in kX units, and so may be 0.2% too short. The relaxed volume is 2.1% smaller."], "notes_on_the_results": {"notes": ["Relaxed CaAl₂: space group Fd-3m, 6 atoms in the primitive cell, 21.03 Å³ per atom, 2.48 g/cm³", "Neighbours: Ca has 12 Al at 3.30 Å and 4 Ca at 3.45 Å. Al has 6 Al at 2.81 Å and 6 Ca at 3.30 Å [icosahedron].", "Formation energy: −0.344 eV per atom, from fcc Ca (space group Fm-3m) and fcc Al (space group Fm-3m).", "Magnetism: no moments. No lower state with moments came from a search in r²SCAN.", "r²SCAN had relaxed the crystal to 21.19 Å³ per atom.", "Band gap (HSEsol): none, so it is a metal."]}, "run_times": {"this_calculation": ["r²SCAN single point, 10 runs (6 atoms): from 1 s (7×7×7 k-mesh, light settings) to 14 s (7×7×7 k-mesh, spin-polarised, light settings) on 4 vCPUs, summing to 41 s.", "r²SCAN single point, 3 runs (12 atoms, spin-polarised, light settings): from 6 s (256 k-points) to 10 s (216 k-points) on 16 vCPUs, summing to 23 s.", "r²SCAN relaxation (6 atoms, 7×7×7 k-mesh, 4 steps): 7 s on 4 vCPUs (AMD EPYC).", "HSEsol relaxation (6 atoms, 5×5×5 k-mesh, 4 steps): 32 s on 16 vCPUs (Intel Xeon).", "Together these used 18 vCPU-minutes."]}}